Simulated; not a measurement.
{"material": "Zr(0001) on YOF(0001) (rhombohedral oxyfluoride structure)", "family": "metal films on oxides and halides", "design": {"metal": "Zr(0001)", "substrate": "YOF(0001)"}, "interface": "Zr(0001) on YOF(0001) (rhombohedral oxyfluoride structure)", "metal_structure": "hcp", "model": "A clean film on a clean face, at 0 K. It is strained to a common cell with at least six of its atoms to a layer, and never to a smaller one or a multiple of that, even where the two lattices match, so it usually meets the face at many different sites. The work of adhesion is the work to part them, or twice the metal's surface energy if that is less. The contact angle follows from it by the Young–Dupré equation.", "method": "r²SCAN+rVV10 with PAW at 450 eV, in the DFT code. The learned potential PET-MAD searched for the face's reconstruction and the film's placing, and DFT relaxed the lowest that it found, with the ceramic's lower half held and the film's outer layers rigid. There is no dipole correction. Each material's crystal and surface energy, and an insulator's band edges, were calculated once beforehand, and aren't among this design's timed runs.", "check_against_measurements": {"summary": "The work of adhesion was compared with published wetting, mostly read at second hand (Harding 1970, Ogino 1973, Li 1992, Gladkikh 2015, and others). Nearly all is of liquid drops, whose works were divided by 0.78, the median ratio of the liquids' measured tensions to the calculated surface energies. On 46 pairs, changes were 0.73 J/m² off, against 0.84 for predicting none, but changes of substrate alone were no better than predicting none, and Fe, Co and Ni on silica came out about 1 J/m² too low. So the least change is supported only for a change of metal. A single contact angle, fitted to all pairs, does better, at 0.60. Pairs that reacted in the laboratory were left out, though some are allowed here, such as Ti on MgO. The angle was not scored, and the height and the barrier are unchecked. Three pairs that were found later, on Y₂O₃ and BaTiO₃, were missed by 0.4 to 0.6 J/m², and leave those figures nearly as they are. Only 16 of the listed crystals were compared, so the rest are unchecked, as are films of Sb, Bi and compounds.", "properties": {"work of adhesion": {"bar": "missed, with an error in a change of 0.73 J/m² where at most 0.45 was allowed, and 73% of signs right where 80% were needed", "least_change_taken_as_resolved": "0.8 J/m²"}}, "failed": {"a work of adhesion's change between two substrates": "an error in a change of 0.68 J/m², against a bar of 0.45 and 0.60 for predicting no change"}}, "known_limit": "The work to part is the strained film's, while the metal's surface energy is the unstrained one. The contact angle, the cap on the work of adhesion and any interface energy therefore mix the two, and may be biased where the strain changes the film's area by over 5%, as it does in this cell. The size of that bias wasn't calculated.", "work_of_adhesion_J_per_m2": 0.8, "work_to_part_J_per_m2": 0.8, "work_to_part_before_sides_relax_J_per_m2": 1.54, "work_to_part_by_PET_MAD_J_per_m2": 0.75, "given_back_as_sides_relax_J_per_m2": {"film": 0.16, "ceramic": 0.57}, "contact_angle_degrees": 126, "metal_surface_energy_J_per_m2": 1.95, "ceramic_surface_energy_mean_of_both_faces_J_per_m2": 0.68, "first_layer_above_highest_ceramic_atom_angstrom": 1.23, "first_layer_to_nearest_ceramic_atom": {"Zr–F": {"least_angstrom": 2.28, "mean_angstrom": 2.54, "film_atoms": 9, "film_atoms_near_the_least": 7, "near_means_within_angstrom": 0.35}, "Zr–Y": {"least_angstrom": 3.63, "mean_angstrom": 3.77, "film_atoms": 9, "film_atoms_near_the_least": 8, "near_means_within_angstrom": 0.35}, "Zr–O": {"least_angstrom": 4.0, "mean_angstrom": 4.24, "film_atoms": 9, "film_atoms_near_the_least": 8, "near_means_within_angstrom": 0.35}}, "in_the_top_angstrom_of_a_cell_of_the_bare_face": "1 F", "area_angstrom2": 86.9, "film_principal_strains": [0.0326, 0.0326], "angle_as_laid_between_film_shortest_in_plane_bond_and_face_shortest_repeat_degrees": 19.1, "k_mesh": [3, 3, 1], "electron_barrier_with_HSE06_edges_eV": 1.85, "ceramic_HSE06_gap_on_its_mesh_eV": 6.66, "barrier_range_over_the_middle_atoms_eV": 0.23, "barrier_definition": "The bulk's HSE06 conduction edge, lined up on the electrostatic potential at the slab's middle atoms, less the slab's r²SCAN+rVV10 Fermi level. The range is the span of those atoms' line-ups. That span is between single sites of a thin, relaxed slab, and isn't the mean's error. In 173 test designs the innermost atoms alone moved the mean by at most about 0.25 eV.", "bulk_HSE06_and_r2SCAN_edges_seconds_on_16_CPUs": 13, "crystals": ["YOF is indexed in R-3m, with a = 3.786 Å, c = 18.834 Å, as DFT relaxed it. It started from the Crystallography Open Database's entry 2106385, which PET-MAD relaxed first."], "structure_relaxed_by_PET_MAD": {"cell_angstrom": [[-1.893, 9.836, 0.0], [-7.572, -6.558, 0.0], [0.0, 0.0, 32.279]], "elements": ["F", "F", "F", "F", "F", "F", "F", "Y", "Y", "Y", "Y", "Y", "Y", "Y", "O", "O", "O", "O", "O", "O", "O", "O", "O", "O", "O", "O", "O", "O", "Y", "Y", "Y", "Y", "Y", "Y", "Y", "F", "F", "F", "F", "F", "F", "F", "F", "F", "F", "F", "F", "F", "F", "Y", "Y", "Y", "Y", "Y", "Y", "Y", "O", "O", "O", "O", "O", "O", "O", "O", "O", "O", "O", "O", "O", "O", "Y", "Y", "Y", "Y", "Y", "Y", "Y", "F", "F", "F", "F", "F", "F", "F", "Zr", "Zr", "Zr", "Zr", "Zr", "Zr", "Zr", "Zr", "Zr", "Zr", "Zr", "Zr", "Zr", "Zr", "Zr", "Zr", "Zr", "Zr", "Zr", "Zr", "Zr", "Zr", "Zr", "Zr", "Zr", "Zr", "Zr", "Zr", "Zr", "Zr", "Zr", "Zr", "Zr", "Zr", "Zr", "Zr"], "positions_angstrom": [[-7.573, -0.001, 5.5], [-5.68, 3.278, 5.5], [-3.787, 6.556, 5.5], [-5.68, -3.28, 5.5], [-3.787, -0.001, 5.5], [-1.894, 3.278, 5.5], [-1.894, 9.835, 5.5], [-5.68, 1.092, 6.562], [-3.786, 4.37, 6.562], [-1.894, 7.649, 6.562], [-3.786, -2.187, 6.562], [-1.894, 1.092, 6.562], [-7.572, -2.187, 6.562], [-7.572, 4.37, 6.562], [-3.787, 2.185, 7.126], [-1.894, 5.464, 7.126], [-7.573, 2.185, 7.126], [-1.894, -1.094, 7.126], [-7.573, -4.373, 7.126], [-5.68, -1.094, 7.126], [-5.68, 5.464, 7.126], [-5.679, 1.092, 8.813], [-3.786, 4.371, 8.813], [-1.893, 7.65, 8.813], [-3.786, -2.187, 8.813], [-1.893, 1.092, 8.813], [-7.572, -2.187, 8.813], [-7.572, 4.371, 8.813], [-3.786, 2.185, 9.375], [-1.893, 5.464, 9.375], [-7.572, 2.185, 9.375], [-1.893, -1.094, 9.375], [-7.572, -4.372, 9.375], [-5.679, -1.094, 9.375], [-5.679, 5.464, 9.375], [-7.572, 0.0, 10.426], [-5.679, 3.279, 10.426], [-3.786, 6.558, 10.426], [-5.679, -3.279, 10.426], [-3.786, 0.0, 10.426], [-1.893, 3.279, 10.426], [0.0, 0.0, 10.426], [-3.792, 2.188, 11.854], [-1.889, 5.469, 11.851], [-7.564, 2.186, 11.849], [-1.908, -1.079, 11.85], [-7.56, -4.383, 11.856], [-5.69, -1.103, 11.847], [-5.682, 5.488, 11.852], [-7.589, -0.016, 12.82], [-5.675, 3.262, 12.825], [-3.797, 6.603, 12.806], [-5.672, -3.293, 12.836], [-3.806, 0.011, 12.825], [-1.894, 3.279, 12.81], [-1.871, 9.844, 12.826], [-5.698, 1.069, 13.436], [-3.788, 4.407, 13.396], [-1.897, 7.671, 13.418], [-3.82, -2.148, 13.463], [-1.904, 1.095, 13.427], [-7.569, -2.224, 13.44], [-7.526, 4.358, 13.459], [-7.636, -0.052, 15.151], [-5.591, 3.22, 15.201], [-3.824, 6.641, 15.134], [-5.657, -3.316, 15.219], [-3.798, 0.03, 15.262], [-1.935, 3.292, 15.177], [-1.857, 9.881, 15.151], [-5.761, 1.021, 15.685], [-3.781, 4.452, 15.577], [-1.906, 7.684, 15.671], [-3.81, -2.166, 15.686], [-1.851, 1.1, 15.634], [-7.586, -2.232, 15.67], [-7.515, 4.338, 15.718], [-2.992, 2.063, 17.501], [-2.161, 5.572, 16.885], [-7.562, 2.155, 16.689], [-1.758, -0.894, 16.934], [-7.663, -4.319, 16.976], [-5.841, -1.183, 16.851], [-5.46, 5.35, 16.92], [-8.215, 5.214, 19.32], [-2.898, 9.214, 19.103], [-9.363, 11.846, 18.92], [-5.536, 7.665, 19.594], [-3.862, 15.968, 19.063], [-8.379, 8.833, 19.058], [-7.258, 14.282, 19.116], [-3.517, 12.878, 19.072], [-6.228, 11.159, 19.283], [-9.374, 6.941, 21.546], [-4.164, 11.088, 21.487], [-8.741, 3.466, 21.654], [-6.837, 9.159, 21.74], [-3.534, 7.775, 21.7], [-9.903, 10.11, 21.59], [-6.262, 5.77, 21.741], [-5.043, 14.274, 21.43], [-7.597, 12.429, 21.636], [-8.074, 5.379, 24.21], [-3.026, 9.751, 24.21], [-9.336, 11.937, 24.21], [-5.55, 7.565, 24.21], [-4.288, 16.309, 24.21], [-8.705, 8.658, 24.21], [-6.812, 14.123, 24.21], [-3.657, 13.03, 24.21], [-6.181, 10.844, 24.21], [-9.336, 6.837, 26.779], [-4.288, 11.208, 26.779], [-8.705, 3.558, 26.779], [-6.812, 9.022, 26.779], [-3.657, 7.93, 26.779], [-9.967, 10.115, 26.779], [-6.181, 5.744, 26.779], [-4.919, 14.487, 26.779], [-7.443, 12.301, 26.779]]}, "structure_relaxed_by_DFT": {"cell_angstrom": [[-1.893, 9.836, 0.0], [-7.572, -6.558, 0.0], [0.0, 0.0, 32.279]], "elements": ["F", "F", "F", "F", "F", "F", "F", "Y", "Y", "Y", "Y", "Y", "Y", "Y", "O", "O", "O", "O", "O", "O", "O", "O", "O", "O", "O", "O", "O", "O", "Y", "Y", "Y", "Y", "Y", "Y", "Y", "F", "F", "F", "F", "F", "F", "F", "F", "F", "F", "F", "F", "F", "F", "Y", "Y", "Y", "Y", "Y", "Y", "Y", "O", "O", "O", "O", "O", "O", "O", "O", "O", "O", "O", "O", "O", "O", "Y", "Y", "Y", "Y", "Y", "Y", "Y", "F", "F", "F", "F", "F", "F", "F", "Zr", "Zr", "Zr", "Zr", "Zr", "Zr", "Zr", "Zr", "Zr", "Zr", "Zr", "Zr", "Zr", "Zr", "Zr", "Zr", "Zr", "Zr", "Zr", "Zr", "Zr", "Zr", "Zr", "Zr", "Zr", "Zr", "Zr", "Zr", "Zr", "Zr", "Zr", "Zr", "Zr", "Zr", "Zr", "Zr"], "positions_angstrom": [[-7.573, -0.001, 5.5], [-5.68, 3.278, 5.5], [-3.787, 6.556, 5.5], [-5.68, -3.28, 5.5], [-3.787, -0.001, 5.5], [-1.894, 3.278, 5.5], [-1.894, 9.835, 5.5], [-5.68, 1.092, 6.562], [-3.786, 4.37, 6.562], [-1.894, 7.649, 6.562], [-3.786, -2.187, 6.562], [-1.894, 1.092, 6.562], [-7.572, -2.187, 6.562], [-7.572, 4.37, 6.562], [-3.787, 2.185, 7.126], [-1.894, 5.464, 7.126], [-7.573, 2.185, 7.126], [-1.894, -1.094, 7.126], [-7.573, -4.373, 7.126], [-5.68, -1.094, 7.126], [-5.68, 5.464, 7.126], [-5.679, 1.092, 8.813], [-3.786, 4.371, 8.813], [-1.893, 7.65, 8.813], [-3.786, -2.187, 8.813], [-1.893, 1.092, 8.813], [-7.572, -2.187, 8.813], [-7.572, 4.371, 8.813], [-3.786, 2.185, 9.375], [-1.893, 5.464, 9.375], [-7.572, 2.185, 9.375], [-1.893, -1.094, 9.375], [-7.572, -4.372, 9.375], [-5.679, -1.094, 9.375], [-5.679, 5.464, 9.375], [-7.572, 0.0, 10.426], [-5.679, 3.279, 10.426], [-3.786, 6.558, 10.426], [-5.679, -3.279, 10.426], [-3.786, 0.0, 10.426], [-1.893, 3.279, 10.426], [0.0, 0.0, 10.426], [-3.784, 2.188, 11.795], [-1.895, 5.465, 11.789], [-7.556, 2.188, 11.786], [-1.905, -1.099, 11.791], [-7.555, -4.376, 11.796], [-5.688, -1.112, 11.793], [-5.667, 5.484, 11.802], [-7.576, -0.019, 12.818], [-5.649, 3.262, 12.832], [-3.796, 6.585, 12.826], [-5.684, -3.281, 12.851], [-3.797, -0.003, 12.837], [-1.901, 3.276, 12.828], [-1.851, 9.844, 12.804], [-5.681, 1.065, 13.379], [-3.763, 4.39, 13.395], [-1.881, 7.671, 13.367], [-3.817, -2.157, 13.434], [-1.884, 1.078, 13.355], [-7.607, -2.211, 13.405], [-7.515, 4.365, 13.396], [-7.588, -0.037, 15.07], [-5.604, 3.22, 15.1], [-3.798, 6.621, 15.065], [-5.724, -3.294, 15.111], [-3.773, 0.052, 15.182], [-1.922, 3.22, 15.177], [-1.834, 9.89, 15.071], [-5.729, 1.055, 15.676], [-3.796, 4.442, 15.659], [-1.877, 7.665, 15.63], [-3.805, -2.192, 15.716], [-1.824, 1.046, 15.586], [-7.607, -2.201, 15.69], [-7.49, 4.363, 15.673], [-2.17, 1.107, 17.858], [-2.0, 5.569, 16.654], [-7.564, 2.166, 16.63], [-1.729, -1.057, 16.705], [-7.406, -4.411, 17.06], [-5.775, -1.161, 16.688], [-5.653, 5.472, 16.574], [-7.798, 5.255, 19.189], [-3.044, 9.124, 18.963], [-9.316, 11.661, 18.881], [-5.332, 7.133, 19.454], [-3.787, 15.733, 18.912], [-8.195, 8.7, 18.907], [-6.802, 13.817, 19.179], [-3.255, 12.661, 19.12], [-5.953, 10.87, 19.178], [-9.01, 6.742, 21.449], [-4.005, 10.846, 21.528], [-8.599, 3.319, 21.4], [-6.575, 8.802, 21.562], [-3.296, 7.529, 21.537], [-9.73, 9.818, 21.501], [-5.964, 5.367, 21.695], [-4.792, 14.092, 21.462], [-7.407, 12.031, 21.544], [-7.827, 5.071, 24.1], [-2.779, 9.443, 24.1], [-9.089, 11.629, 24.1], [-5.303, 7.257, 24.1], [-4.041, 16.001, 24.1], [-8.458, 8.35, 24.1], [-6.565, 13.815, 24.1], [-3.41, 12.722, 24.1], [-5.934, 10.536, 24.1], [-9.089, 6.529, 26.669], [-4.041, 10.9, 26.669], [-8.458, 3.25, 26.669], [-6.565, 8.714, 26.669], [-3.41, 7.622, 26.669], [-9.72, 9.807, 26.669], [-5.934, 5.436, 26.669], [-4.672, 14.179, 26.669], [-7.196, 11.993, 26.669]]}, "notes_on_the_results": {"warnings": ["The ceramic's top, from which the height is taken, is at its highest F, and 1.15 Å above the bare face's. Of the atoms in its outer 1 Å, 2 of 7 F have risen by 0.36 to 1.15 Å and 1 of 7 F has sunk by 0.13 Å. The rest have kept their heights within 0.1 Å."]}, "run_times": ["search of a film's placings with PET-MAD (120 atoms): 147 s on 16 vCPUs (AMD EPYC).", "r²SCAN+rVV10 relaxation of a slab, 6 runs (36 to 120 atoms): 46 to 2,857 s each on 16 vCPUs (AMD EPYC, Intel Xeon).", "r²SCAN+rVV10 levels of a slab (120 atoms): 107 s on 16 vCPUs (AMD EPYC)."]}